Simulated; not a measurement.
{"title": "Selective deposition: binding and first reactions of CoCp(CO)₂ [dicarbonyl(cyclopentadienyl)cobalt] on methylated amorphous SiO₂ (a model of SiOCH), with 2.8 Si–CH₃ and 1.4 OH per nm²", "notation": "A star marks what is bound to the surface. Cp is cyclopentadienyl and CO is carbonyl.", "series": [{"series": "Selective deposition: CoCp(CO)₂ [dicarbonyl(cyclopentadienyl)cobalt] on each surface", "what_changes": "the surface"}, {"series": "Selective deposition: each precursor on methylated amorphous SiO₂ (a model of SiOCH), with 2.8 Si–CH₃ and 1.4 OH per nm²", "what_changes": "the precursor"}], "method": {"slab": "The slab was cut from a glass that the learned potential PET-MAD-S 1.6 quenched from the melt, and that r²SCAN+rVV10 relaxed to zero stress. Its lower part is held, and the cut bonds there are capped with H or OH. That potential chose which silanols to condense, and CH₃ then took the place of four of the six OH that were left. One OH lies in the open, and the other is sheltered, on a Si that also bears a CH₃. r²SCAN+rVV10 relaxed that, and found none of a learned potential's annealed forms lower. For this record DFT relaxed all but the 34 held atoms of the slab's 109 (Si₂₉C₄H₂₀O₅₆), in a periodic cell of 12.05 by 12.04 Å at 91° (1.45 nm²) that is 32.5 Å high.", "dft": "Plane-wave PAW DFT in our DFT code, with a cutoff of 540 eV (around which the plane waves fade out), the Γ point alone, Gaussian smearing of 0.01 eV and a dipole correction. Each gas is one molecule in a box, at the same cutoff. Structures were converged on r²SCAN+rVV10's own forces, to 0.03 eV/Å unless a doubt says otherwise, by our optimiser, in which a learned potential only chooses the next point. Each energy is then a single point with a search for lower electronic states, magnetic ones included. The values in HSE06-D3(BJ), optB88-vdW, rev-vdW-DF2 and ωB97M-V are such single points on r²SCAN+rVV10's structures, and not those methods' own minima or saddles. The values on a finer k-mesh are single points on the same structures.", "search_for_poses": "Poses of the whole molecule were proposed by the learned potential PET-MAD-S 1.6.0 and another learned potential, from 240 starts and by brief heating. DFT relaxed 6 of the lowest. The bound state is the lowest that stayed whole, of those and of the reactions' own starts, and a lower one may exist.", "search_for_reactions": "The sorts of reaction were chosen by rule, from the molecule's groups and the face's sites. Each was searched with the potential PET-MAD (PET-MAD-S 1.6, learned from r²SCAN without spin), with D3(BJ) added, from many docked starts at a few sites of each kind and from the lowest poses, by climbing from half-made bonds and by driving them. A second search with a learned potential proposed further paths. DFT followed the likeliest paths of the likeliest sorts, going by their tops and by how firmly their products are held. A product is its own path's, and a lower one may lie at another site. A saddle has a negative curvature in DFT, and was followed down on both sides. No barrier was searched for between the gas, the bound state and a path's own start. A lower path, or another reaction altogether, may exist.", "warnings": "The optimiser's points go through the program's interface for dynamics, which can warn of a trajectory's energy whenever the search jumps to an unrelated structure. A real change of electronic state at a given structure shows against its single point, and is then listed as a doubt.", "states": "All of these are r²SCAN+rVV10's, unless a key names another method. An atom's number is its place in the cell, and a bonded neighbour is any atom within about 1.3 times the sum of the covalent radii, which at a saddle can be a mere contact. Energies count from the surface before the step, with any arriving gas far away. An imaginary wavenumber is from DFT's curvature along a direction that the optimiser's model gave, so its size is a lower limit. A slab's gap and edges are those of the whole thin slab at its k-points, surface states and underside included, so they aren't the material's own. Where a molecule has no bound empty level, its LUMO is a state of its box. The dipole is the whole cell's, and is positive where its positive end is on top. Lists of vibrations hold the other atoms still, and so can give a smaller imaginary one. Positions are those of the molecule and the atoms that hold it, with the vacuum along +z."}, "known_errors": ["This method's transition states missed our check against measurements: r²SCAN+rVV10 put 18 of 19, mostly of small molecules on silicon and metals, lower against the gas than experiments do, and was off by 0.38 eV on average (76% of their mean size, or 3.7 decades in a rate at 250 °C), and rev-vdW-DF2 by 0.30 eV (59%). A second check judged r²SCAN+rVV10's mean errors by pass marks that we fixed beforehand. Its measurements are mostly of small molecules, and its desorptions mostly of weakly bound ones, near 200 K. The 55 free-energy barriers to desorption from metals were 22% off, mostly too high, which passes, but is no better than guessing one value for all (rev-vdW-DF2 was 30% off, mostly too low, and misses). Without Au and Ag r²SCAN+rVV10's error is 32%, which would miss. The 31 on bare oxides and graphite were 18% off, which passes (rev-vdW-DF2 was 29% off, and misses). The 20 prefactors of desorption were 1.5 decades off, mostly too high, which only just passes, but is no better than guessing one value for all. The 16 free-energy barriers to a first reaction on metals were 26% off, mostly too low, which misses (rev-vdW-DF2 was 26% off, mostly too low, and misses). The 14 free-energy barriers to a layer's decomposition on metals were 51% off, mostly too high, which misses, and is no better than guessing one value for all (rev-vdW-DF2 was 50% off, and misses). The worst was four times too high, in a perfect layer that left its fragments no free site, and 3 more layers gave no value. The 10 chances that a precursor reacts at a collision were 4.2 decades off, too high in 8, which misses, and is no better than guessing one value for all (rev-vdW-DF2 was 4.0 decades off, too high in 8, and misses). About half of those references are our estimates from the dose that saturates a face, whereas the calculation is for its best site. The 12 chances that H₂ or CH₄ reacts at a collision with a metal were 1.6 decades off, too high in 12, which passes (rev-vdW-DF2 was 1.0 decades off, too high in 10, and passes). The 43 full layers' densities were 27% off, which misses. On metals the outcome was right for 42 of 43 molecules that react on heating, and 18 of 27 that leave whole, which misses. Another 5 of its slowest cases hadn't ended. No rate was checked for a precursor of Mo, Ru or Hf, on a native oxide, or for any precursor on a layer.", "In r²SCAN+rVV10, 39 bound states moved by 0.02 eV on average (1% of the binding), and by 0.2 eV at most. The tops of 34 fastest reactions moved by 0.11 eV (11% of the barrier): four were lower by 0.1 to 0.5 eV, and three were higher, the worst by 0.8 and 1.2 eV. Once a slower reaction's top fell by 0.5 eV, which made it the fastest. Both searches share their potentials and their rules for sites, so they can miss the same path.", "Four cases with cobalt's spin, three of them on its oxide, were repeated in VASP as r²SCAN+rVV10 single points. Of their 14 energies, 12 agree within 0.03 eV (by 1% of their mean size, on average). The other two are 0.4 and 1.1 eV higher in VASP (32% and 24%), which kept another spin in the first, and probably another electronic state in the second. Two repeats on the metal didn't finish.", "Outside the rates, energies are electronic ones, extrapolated to no smearing, with no zero-point, thermal or entropy terms and no spin–orbit coupling. They hold for this slab and coverage, and the slab's size wasn't varied for this case.", "The face is one ideal slab, without steps, defects or impurities other than any that its description names, and it carries one such molecule in each cell.", "These are calculated steps on ideal slabs, and no forecast of whether or where a film grows, even where the methods agree. A rule that we built on such steps called 22 of 50 published cases of selective deposition rightly (44%), where always saying “no selectivity” gets 25.", "The SiOCH slab may not be in its lowest form. "], "doubts": ["This is one patch of 1.5 nm² of one glass, whose sites differ from each other and from other patches'. It has strained small rings, and hollows about 5 Å deep. Its methyls are all on top, where a real low-k film also has them inside, and often pores."], "binding": {"value": {"quantity": "adsorption energy, which is negative where it binds. With its sign turned it's the barrier to desorption, if none lies in the way of adsorption", "eV": {"r²SCAN+rVV10": -0.75, "HSE06-D3(BJ)": -0.82, "optB88-vdW": -0.94, "rev-vdW-DF2": -0.63, "ωB97M-V": -0.81, "r²SCAN+rVV10 on a finer k-mesh": -0.75}, "agreement": "The slab's 5 methods with dispersion agree on the sign, and span 0.31 eV, or 41% of r²SCAN+rVV10's value."}, "relaxed_poses_above_the_lowest_in_r²SCAN+rVV10_eV": "0.00, 0.00, 0.05, 0.07, 0.07, 0.12. These are the relaxations' own energies, before any search for a lower magnetic state.", "held_by": "no bond or hydrogen bond, going by distances", "shortest_distances_Å": {"its C to the face's H": 2.5}, "states": {"the surface alone": {"bonded_neighbours_Å": {"O61": "Si52 1.62, Si67 1.63", "H107": "O106 0.96"}, "bader_charges_e": {"O61": -1.68, "H107": 0.61}, "gap_eV": {"r²SCAN+rVV10": 6.29, "HSE06-D3(BJ)": 7.33}, "band_edges_from_the_vacuum_eV": {"r²SCAN+rVV10": {"highest_filled": -7.73, "lowest_empty": -1.43}, "HSE06-D3(BJ)": {"highest_filled": -8.57, "lowest_empty": -1.24}}, "dipole_e_Å": -0.13}, "the free molecule": {"bonded_neighbours_Å": {"Co110": "C121 1.71, C123 1.71, C112 2.05, C115 2.06, C114 2.09, C111 2.09, C113 2.09", "C115": "H120 1.08, C111 1.42, C114 1.44, Co110 2.06", "H116": "C111 1.08"}, "bader_charges_e": {"Co110": 0.68, "C115": -0.12, "H116": 0.06}, "homo_lumo_gap_eV": {"r²SCAN+rVV10": 3.02, "HSE06-D3(BJ)": 4.43}}, "the bound molecule": {"bonded_neighbours_Å": {"O61": "Si52 1.62, Si67 1.63", "H107": "O106 0.96", "Co110": "C123 1.72, C121 1.72, C111 2.04, C113 2.08, C115 2.08, C114 2.09, C112 2.10", "C115": "H120 1.08, C114 1.41, C111 1.44, Co110 2.08", "H116": "C111 1.08"}, "bader_charges_e": {"O61": -1.69, "H107": 0.61, "Co110": 0.68, "C115": -0.13, "H116": 0.09, "sum over the atoms from the gas": 0.03}, "gap_eV": {"r²SCAN+rVV10": 2.98, "HSE06-D3(BJ)": 4.38}, "dipole_e_Å": -0.1}}, "vibrations": {"method": "r²SCAN+rVV10, harmonic, with imaginary wavenumbers written as negative", "moving_atoms": "C7H5CoO2", "zero_point_energy_less_the_reactants_eV": 0.03, "wavenumbers_per_cm": [3273, 3262, 3248, 3226, 3218, 2072, 2024, 1463, 1426, 1380, 1367, 1274, 1135, 1072, 1069, 1036, 1001, 946, 929, 891, 853, 849, 843, 832, 651, 620, 611, 598, 573, 542, 492, 407, 384, 359, 348, 137, 125, 103, 95, 78, 70, 47, 41, 29, 16]}, "positions_Å": "Si52 14.05 0.29 12.13; O61 14.96 -0.43 13.25; Si67 15.59 -1.76 13.96; O106 11.09 0.87 15.91; H107 12.04 0.74 15.97; Co110 15.44 3.68 16.22; C111 15.27 1.77 15.52; C112 15.90 1.71 16.79; C113 15.01 2.31 17.72; C114 13.80 2.66 17.04; C115 13.95 2.33 15.68; H116 15.70 1.44 14.59; H117 16.88 1.31 16.99; H118 15.21 2.46 18.77; H119 12.94 3.14 17.49; H120 13.24 2.52 14.89; C121 16.09 4.36 14.79; O122 16.54 4.81 13.83; C123 15.67 5.12 17.12; O124 15.83 6.10 17.71"}, "reactions": [{"sort": "exchange of its C₅H₅ with the face's O–H", "equation": "O–H* + CoCp(CO)₂ → O–Co(CO)₂* + CpH", "reacting_bonds": {"where_the_path's_search_began": "at an OH bonded to one Si, with that group's own hydrogen, from a start that also touches an OH bonded to one Si", "bonds_to_form": ["H107–C111", "Co110–O106"], "bonds_to_break": ["O106–H107"], "pairs_that_the_search_drew_together": ["Co110–O108"], "bonds_free_to_break_or_stay": ["Co110–C111", "Co110–C112", "Co110–C113", "Co110–C114", "Co110–C115"]}, "outcome": "Two saddles were found on the path.", "doubts": ["Some of these results are doubtful; see the notes after them."], "values": [{"quantity": "barrier, from the bound molecule to the highest saddle", "eV": {"r²SCAN+rVV10": 1.86, "HSE06-D3(BJ)": 1.87, "optB88-vdW": 1.74, "rev-vdW-DF2": 1.75, "ωB97M-V": 2.0, "r²SCAN+rVV10 on a finer k-mesh": 1.86}, "agreement": "The slab's 5 methods with dispersion span 0.26 eV, or 14% of r²SCAN+rVV10's value."}, {"quantity": "energy of the highest saddle, from the reactants apart", "eV": {"r²SCAN+rVV10": 1.12, "HSE06-D3(BJ)": 1.05, "optB88-vdW": 0.8, "rev-vdW-DF2": 1.12, "ωB97M-V": 1.19, "r²SCAN+rVV10 on a finer k-mesh": 1.12}, "agreement": "The slab's 5 methods with dispersion agree on the sign, and span 0.39 eV, or 35% of r²SCAN+rVV10's value."}, {"quantity": "reaction energy with all the products on the surface, from the reactants apart", "eV": {"r²SCAN+rVV10": 0.8, "HSE06-D3(BJ)": 0.67, "optB88-vdW": 0.44, "rev-vdW-DF2": 0.8, "ωB97M-V": 0.65, "r²SCAN+rVV10 on a finer k-mesh": 0.81}, "agreement": "The slab's 5 methods with dispersion agree on the sign, and span 0.36 eV, or 45% of r²SCAN+rVV10's value."}, {"quantity": "reaction energy with the by-product in the gas, from the reactants apart", "eV": {"r²SCAN+rVV10": 1.64, "HSE06-D3(BJ)": 1.38, "optB88-vdW": 1.27, "rev-vdW-DF2": 1.52, "ωB97M-V": 1.47, "r²SCAN+rVV10 on a finer k-mesh": 1.64}, "agreement": "The slab's 5 methods with dispersion agree on the sign, and span 0.37 eV, or 23% of r²SCAN+rVV10's value."}, {"quantity": "desorption energy of the by-product, which includes the surface's relaxation afterwards, with no barrier searched for", "eV": {"r²SCAN+rVV10": 0.84, "HSE06-D3(BJ)": 0.71, "optB88-vdW": 0.83, "rev-vdW-DF2": 0.72, "ωB97M-V": 0.82, "r²SCAN+rVV10 on a finer k-mesh": 0.84}, "agreement": "The slab's 5 methods with dispersion agree on the sign, and span 0.13 eV, or 15% of r²SCAN+rVV10's value."}], "states": [{"state": "the path's start", "is": "a minimum", "energy_eV": -0.59, "lengths_Å": {"H107–C111": 2.84, "Co110–O106": 3.32, "O106–H107": 0.97, "Co110–O108": 6.9, "Co110–C111": 2.08, "Co110–C112": 2.09, "Co110–C113": 2.06, "Co110–C114": 2.09, "Co110–C115": 2.06}, "bonded_neighbours_Å": {"O106": "H107 0.97, Si71 1.61", "H107": "O106 0.97", "O108": "H109 0.97, Si72 1.64", "Co110": "C121 1.72, C123 1.72, C115 2.06, C113 2.06, C111 2.08, C114 2.09, C112 2.09", "C111": "H116 1.08, C112 1.41, C115 1.44, Co110 2.08", "C112": "H117 1.08, C111 1.41, C113 1.44, Co110 2.09", "C113": "H118 1.08, C114 1.42, C112 1.44, Co110 2.06", "C114": "H119 1.08, C115 1.42, C113 1.42, Co110 2.09", "C115": "H120 1.08, C114 1.42, C111 1.44, Co110 2.06"}, "bader_charges_e": {"O106": -1.47, "H107": 0.59, "O108": -1.46, "Co110": 0.64, "C111": -0.12, "C112": -0.1, "C113": -0.12, "C114": -0.09, "C115": -0.12, "sum over the atoms from the gas": 0.05}, "gap_eV": {"r²SCAN+rVV10": 3.05, "HSE06-D3(BJ)": 4.46}, "dipole_e_Å": 0.05}, {"state": "saddle 1", "is": "a saddle", "energy_eV": 1.08, "lengths_Å": {"H107–C111": 2.04, "Co110–O106": 2.42, "O106–H107": 0.97, "Co110–O108": 6.31, "Co110–C111": 2.97, "Co110–C112": 2.68, "Co110–C113": 2.12, "Co110–C114": 2.13, "Co110–C115": 2.65}, "angles_deg": {"O106–H107–C111": 134, "Co110–C111–H107": 58, "H107–O106–Co110": 86, "C111–Co110–O106": 62, "C112–Co110–O106": 76, "C113–Co110–O106": 108, "C114–Co110–O106": 107, "C115–Co110–O106": 76}, "imaginary_wavenumber_per_cm": 82, "bonded_neighbours_Å": {"O106": "H107 0.97, Si71 1.64", "H107": "O106 0.97", "O108": "H109 0.97, Si72 1.64", "Co110": "C123 1.68, C121 1.73, C113 2.12, C114 2.13", "C111": "H116 1.08, C112 1.40, C115 1.42", "C112": "H117 1.08, C111 1.40, C113 1.42", "C113": "H118 1.08, C112 1.42, C114 1.44, Co110 2.12", "C114": "H119 1.08, C115 1.41, C113 1.44, Co110 2.13", "C115": "H120 1.08, C114 1.41, C111 1.42"}, "bader_charges_e": {"O106": -1.45, "H107": 0.61, "O108": -1.46, "Co110": 0.72, "C111": -0.11, "C112": -0.07, "C113": -0.15, "C114": -0.14, "C115": -0.11}, "gap_eV": {"r²SCAN+rVV10": 2.06, "HSE06-D3(BJ)": 3.53}, "dipole_e_Å": -0.15}, {"state": "intermediate 1", "is": "a minimum", "energy_eV": 0.78, "lengths_Å": {"H107–C111": 1.88, "Co110–O106": 1.96, "O106–H107": 1.0, "Co110–O108": 5.68, "Co110–C111": 3.42, "Co110–C112": 3.02, "Co110–C113": 2.22, "Co110–C114": 2.28, "Co110–C115": 3.06}}, {"state": "saddle 2", "is": "a saddle", "energy_eV": 1.12, "lengths_Å": {"H107–C111": 1.28, "Co110–O106": 1.88, "O106–H107": 1.38, "Co110–O108": 5.63, "Co110–C111": 3.26, "Co110–C112": 2.96, "Co110–C113": 2.33, "Co110–C114": 2.38, "Co110–C115": 3.02}, "angles_deg": {"O106–H107–C111": 159, "Co110–C111–H107": 46, "H107–O106–Co110": 101, "C111–Co110–O106": 53, "C112–Co110–O106": 68, "C113–Co110–O106": 95, "C114–Co110–O106": 95, "C115–Co110–O106": 69}, "imaginary_wavenumber_per_cm": 719, "bonded_neighbours_Å": {"O106": "Si71 1.61, Co110 1.88", "H107": "C111 1.28", "O108": "H109 0.97, Si72 1.64", "Co110": "C121 1.70, C123 1.71, C113 2.33, O106 1.88", "C111": "H116 1.08, H107 1.28, C112 1.44, C115 1.45", "C112": "H117 1.08, C113 1.39, C111 1.44", "C113": "H118 1.08, C112 1.39, C114 1.46, Co110 2.33", "C114": "H119 1.08, C115 1.38, C113 1.46", "C115": "H120 1.08, C114 1.38, C111 1.45"}, "bader_charges_e": {"O106": -1.42, "H107": 0.37, "O108": -1.46, "Co110": 0.81, "C111": -0.18, "C112": -0.03, "C113": -0.14, "C114": -0.11, "C115": -0.03}, "gap_eV": {"r²SCAN+rVV10": 2.38, "HSE06-D3(BJ)": 3.81}, "dipole_e_Å": 0.01}, {"state": "the path's end", "is": "a minimum", "energy_eV": 0.8, "lengths_Å": {"H107–C111": 1.09, "Co110–O106": 1.86, "O106–H107": 2.25, "Co110–O108": 5.79, "Co110–C111": 3.12, "Co110–C112": 2.32, "Co110–C113": 2.3, "Co110–C114": 3.0, "Co110–C115": 3.4}, "bonded_neighbours_Å": {"O106": "Si71 1.58, Co110 1.86", "H107": "C111 1.09", "O108": "H109 0.97, Si72 1.63", "Co110": "C123 1.71, C121 1.71, C113 2.30, C112 2.32, O106 1.86", "C111": "H107 1.09, H116 1.10, C115 1.49, C112 1.50", "C112": "H117 1.08, C113 1.37, C111 1.50, Co110 2.32", "C113": "H118 1.08, C112 1.37, C114 1.47, Co110 2.30", "C114": "H119 1.08, C115 1.34, C113 1.47", "C115": "H120 1.08, C114 1.34, C111 1.49"}, "bader_charges_e": {"O106": -1.46, "H107": 0.09, "O108": -1.46, "Co110": 0.81, "C111": 0.02, "C112": -0.1, "C113": -0.09, "C114": -0.04, "C115": -0.03}, "gap_eV": {"r²SCAN+rVV10": 2.57, "HSE06-D3(BJ)": 4.11}, "dipole_e_Å": 0.31}, {"state": "the surface after the step", "is": "a minimum", "lengths_Å": {"Co110–O106": 1.73, "Co110–O108": 5.39}, "bonded_neighbours_Å": {"O106": "Si71 1.61, Co110 1.73", "O108": "H109 0.97, Si72 1.64", "Co110": "C121 1.68, C123 1.71, O106 1.73"}, "bader_charges_e": {"O106": -1.41, "O108": -1.46, "Co110": 0.87}, "gap_eV": {"r²SCAN+rVV10": 1.86, "HSE06-D3(BJ)": 4.14}, "band_edges_from_the_vacuum_eV": {"r²SCAN+rVV10": {"highest_filled": -6.05, "lowest_empty": -4.18}, "HSE06-D3(BJ)": {"highest_filled": -7.17, "lowest_empty": -3.03}}, "dipole_e_Å": -0.07}, {"state": "the leaving gas", "is": "a molecule of C₅H₆", "lengths_Å": {"H107–C111": 1.1}, "bonded_neighbours_Å": {"H107": "C111 1.10", "C111": "H107 1.10, H116 1.10, C112 1.50, C115 1.50", "C112": "H117 1.08, C113 1.35, C111 1.50", "C113": "H118 1.08, C112 1.35, C114 1.46", "C114": "H119 1.08, C115 1.35, C113 1.46", "C115": "H120 1.08, C114 1.35, C111 1.50"}, "bader_charges_e": {"H107": 0.03, "C111": 0.02, "C112": -0.05, "C113": -0.04, "C114": -0.04, "C115": -0.05}, "homo_lumo_gap_eV": {"r²SCAN+rVV10": 4.15, "HSE06-D3(BJ)": 5.0}}], "vibrations_at_its_top": {"method": "r²SCAN+rVV10, harmonic, with imaginary wavenumbers written as negative", "moving_atoms": "C7H6CoO3", "zero_point_energy_less_the_reactants_eV": -0.11, "wavenumbers_per_cm": [3226, 3220, 3205, 3194, 3177, 2093, 2037, 1517, 1497, 1451, 1401, 1353, 1280, 1132, 1095, 1088, 1045, 1017, 1014, 973, 911, 896, 847, 847, 836, 807, 742, 689, 659, 598, 593, 571, 541, 530, 483, 423, 378, 268, 203, 157, 146, 113, 110, 91, 80, 74, 65, 51, 40, 24, -705]}, "positions_Å": {"saddle 2": "Si71 10.29 0.69 14.50; Si72 8.69 -6.26 14.58; O106 11.02 0.81 15.94; H107 10.26 0.09 16.84; O108 9.17 4.28 14.62; H109 9.21 3.90 13.73; Co110 12.76 0.39 16.51; C111 9.98 -0.74 17.77; C112 10.84 -1.75 17.21; C113 12.13 -1.53 17.67; C114 12.08 -0.44 18.64; C115 10.78 -0.01 18.74; H116 8.90 -0.82 17.81; H117 10.55 -2.49 16.47; H118 12.97 -2.18 17.48; H119 12.90 -0.11 19.26; H120 10.42 0.80 19.35; C121 13.45 1.67 15.63; O122 13.95 2.56 15.11; C123 14.33 -0.02 17.05; O124 15.37 -0.28 17.45", "the surface after the step": "Si71 10.34 0.70 14.49; Si72 8.50 5.77 14.58; O106 11.27 0.85 15.80; O108 9.18 4.28 14.62; H109 9.21 3.89 13.74; Co110 12.95 0.79 16.23; C121 14.03 1.93 15.64; O122 14.76 2.73 15.26; C123 14.29 0.11 17.05; O124 15.18 -0.34 17.62"}, "notes_on_the_results": {"doubts": ["The single point of the surface after the step has a force of 0.54 eV/Å, where the run that made its structure had 0.03."]}}, {"sort": "loss of its CO to the gas", "equation": "CoCp(CO)₂ → Co(C₅H₅)(CO)* + CO", "reacting_bonds": {"where_the_path's_search_began": "at an OH bonded to one Si", "bonds_to_form": ["Co110–O106"], "bonds_to_break": ["Co110–C123"]}, "outcome": "One saddle was found on the path.", "values": [{"quantity": "barrier, from the bound molecule to the highest saddle", "eV": {"r²SCAN+rVV10": 1.96, "HSE06-D3(BJ)": 1.9, "optB88-vdW": 1.96, "rev-vdW-DF2": 1.91, "ωB97M-V": 1.85, "r²SCAN+rVV10 on a finer k-mesh": 1.96}, "agreement": "The slab's 5 methods with dispersion span 0.11 eV, or 6% of r²SCAN+rVV10's value."}, {"quantity": "energy of the highest saddle, from the reactants apart", "eV": {"r²SCAN+rVV10": 1.21, "HSE06-D3(BJ)": 1.08, "optB88-vdW": 1.02, "rev-vdW-DF2": 1.28, "ωB97M-V": 1.03, "r²SCAN+rVV10 on a finer k-mesh": 1.22}, "agreement": "The slab's 5 methods with dispersion agree on the sign, and span 0.26 eV, or 21% of r²SCAN+rVV10's value."}, {"quantity": "reaction energy with all the products on the surface, from the reactants apart", "eV": {"r²SCAN+rVV10": 1.2, "HSE06-D3(BJ)": 1.04, "optB88-vdW": 1.02, "rev-vdW-DF2": 1.29, "ωB97M-V": 0.91, "r²SCAN+rVV10 on a finer k-mesh": 1.21}, "agreement": "The slab's 5 methods with dispersion agree on the sign, and span 0.38 eV, or 32% of r²SCAN+rVV10's value."}, {"quantity": "reaction energy with the by-product in the gas, from the reactants apart", "eV": {"r²SCAN+rVV10": 1.65, "HSE06-D3(BJ)": 1.33, "optB88-vdW": 1.48, "rev-vdW-DF2": 1.72, "ωB97M-V": 0.99, "r²SCAN+rVV10 on a finer k-mesh": 1.65}, "agreement": "The slab's 5 methods with dispersion agree on the sign, and span 0.73 eV, or 44% of r²SCAN+rVV10's value."}, {"quantity": "desorption energy of the by-product, which includes the surface's relaxation afterwards, with no barrier searched for", "eV": {"r²SCAN+rVV10": 0.44, "HSE06-D3(BJ)": 0.28, "optB88-vdW": 0.46, "rev-vdW-DF2": 0.44, "ωB97M-V": 0.08, "r²SCAN+rVV10 on a finer k-mesh": 0.44}, "agreement": "The slab's 5 methods with dispersion agree on the sign, and span 0.38 eV, or 86% of r²SCAN+rVV10's value."}], "states": [{"state": "the saddle", "is": "a saddle", "energy_eV": 1.21, "lengths_Å": {"Co110–O106": 2.05, "Co110–C123": 2.36}, "angles_deg": {"C123–Co110–O106": 72}, "imaginary_wavenumber_per_cm": 86, "bonded_neighbours_Å": {"O106": "H107 0.99, Si71 1.63, Co110 2.05", "Co110": "C121 1.72, C113 2.04, C112 2.05, C115 2.11, C114 2.13, C111 2.13, C123 2.36, O106 2.05", "C123": "O124 1.15, Co110 2.36"}, "bader_charges_e": {"O106": -1.45, "Co110": 0.79, "C123": 0.94}, "gap_eV": {"r²SCAN+rVV10": 1.37, "HSE06-D3(BJ)": 2.85}, "dipole_e_Å": -0.32}, {"state": "the path's end", "is": "a minimum", "energy_eV": 1.2, "lengths_Å": {"Co110–O106": 2.0, "Co110–C123": 2.61}, "bonded_neighbours_Å": {"O106": "H107 0.99, Si71 1.63, Co110 2.00", "Co110": "C121 1.71, C113 2.02, C112 2.03, C115 2.09, C111 2.11, C114 2.12, O106 2.00", "C123": "O124 1.14"}, "bader_charges_e": {"O106": -1.45, "Co110": 0.75, "C123": 1.01}, "gap_eV": {"r²SCAN+rVV10": 1.73, "HSE06-D3(BJ)": 3.19}, "dipole_e_Å": -0.29}, {"state": "the surface after the step", "is": "a minimum", "lengths_Å": {"Co110–O106": 2.0}, "bonded_neighbours_Å": {"O106": "H107 0.96, Si71 1.65, Co110 2.00", "Co110": "C121 1.70, C113 2.01, C112 2.02, C115 2.09, C114 2.11, C111 2.11, O106 2.00"}, "bader_charges_e": {"O106": -1.41, "Co110": 0.68}, "gap_eV": {"r²SCAN+rVV10": 1.67, "HSE06-D3(BJ)": 3.14}, "band_edges_from_the_vacuum_eV": {"r²SCAN+rVV10": {"highest_filled": -3.8, "lowest_empty": -2.13}, "HSE06-D3(BJ)": {"highest_filled": -4.65, "lowest_empty": -1.51}}, "dipole_e_Å": -0.31}]}], "rates": {"about": "Rates are by transition-state theory, from each named method's energies on r²SCAN+rVV10's structures, with a value for each temperature. The spread is the range of the methods' logarithms. rev-vdW-DF2 and optB88-vdW are close kin, so their agreement shows little. Gases are ideal, with their translation, rigid rotation, symmetry number and spin. Calculated vibrations are r²SCAN+rVV10's harmonic ones, of the whole molecule and of the surface's light atoms that it engages. A small imaginary one counts as real, and any under 50 cm⁻¹ is raised to that. Estimated vibrations come from a rule of ours, which turns a gas's rigid motions into soft vibrations and is fitted to calculated ones, so their prefactors are only typical ones. On 919 calculated states, most of them outside that fit, it misses the free energy's thermal part by 12% on average (about 13-fold in a rate at 280 °C), and by far more with bulky ligands, so it's shifted to match a like calculated state where there is one. Every site is taken to cover 0.2 nm², to match the calculated one, to ignore its neighbours and to trap each molecule that strikes it while it's empty. Desorption follows from that by detailed balance. “At once” marks a constant over kT/h, about 10¹³ s⁻¹, where this theory fails and no spread is given. A reaction's rate is how fast an unreacted site is converted for good, if that were its only reaction. A product can fall back until its by-product leaves, or until a further step uses it up, which is assumed to take a second. Only the time that a site spends unreacted is counted, so a rate can exceed that step's. The rate includes the wait for a molecule, so it can't exceed the collisions, and methods that all reach that limit may still differ on the barrier. Tunnelling, other conformers and a weakly bound molecule's free gliding are left out, so the spread isn't the whole error. These are single steps on an ideal face, and not rates of growth.", "celsius": [150, 250, 350, 450], "gas_pressure_Pa": 10, "log10_collisions_with_a_site_per_second": [4.3, 4.2, 4.2, 4.2], "the_whole_molecule": {"vibrations": "calculated", "entropy_of_adsorption_J_per_mol_K_at_250_C_and_1_bar": -183, "desorption": {"log10_prefactor_per_second_at_250_C": 17.6, "arrhenius_activation_energy_eV_at_250_C": {"r²SCAN+rVV10": 0.63, "rev-vdW-DF2": 0.51, "optB88-vdW": 0.82, "HSE06-D3(BJ)": 0.7, "ωB97M-V": 0.69}, "log10_rate_constant_per_second": {"r²SCAN+rVV10": [10.1, 11.5, 12.5, 13.1], "rev-vdW-DF2": [11.4, 12.6, "at once", "at once"], "optB88-vdW": [7.8, 9.7, 10.9, 11.8], "HSE06-D3(BJ)": [9.2, 10.8, 11.9, 12.6], "ωB97M-V": [9.3, 10.9, 11.9, 12.7], "spread": [3.6, 2.9, null, null]}}, "log10_share_of_sites_taken_if_it_did_not_react": {"r²SCAN+rVV10": [-5.8, -7.3, -8.3, -9.0], "rev-vdW-DF2": [-7.2, -8.4, -9.2, -9.8], "optB88-vdW": [-3.5, -5.4, -6.7, -7.6], "HSE06-D3(BJ)": [-4.9, -6.6, -7.7, -8.5], "ωB97M-V": [-5.0, -6.6, -7.7, -8.5], "spread": [3.7, 3.0, 2.5, 2.2]}}, "reactions": [{"equation": "O–H* + CoCp(CO)₂ → O–Co(CO)₂* + CpH", "vibrations": "calculated", "over_its_transition_state_from_the_bound_molecule": {"log10_prefactor_per_second_at_250_C": 12.6, "arrhenius_activation_energy_eV_at_250_C": {"r²SCAN+rVV10": 1.73, "rev-vdW-DF2": 1.61, "optB88-vdW": 1.6, "HSE06-D3(BJ)": 1.73, "ωB97M-V": 1.86}, "log10_rate_constant_per_second": {"r²SCAN+rVV10": [-7.9, -4.0, -1.3, 0.6], "rev-vdW-DF2": [-6.6, -2.9, -0.4, 1.4], "optB88-vdW": [-6.5, -2.8, -0.3, 1.5], "HSE06-D3(BJ)": [-8.0, -4.1, -1.4, 0.6], "ωB97M-V": [-9.6, -5.3, -2.4, -0.4], "spread": [3.1, 2.5, 2.1, 1.9]}}, "log10_reverse_rate_constant_per_second": {"r²SCAN+rVV10": [10.1, 10.6, 10.9, 11.1], "rev-vdW-DF2": [10.0, 10.5, 10.8, 11.1], "optB88-vdW": [9.5, 10.1, 10.5, 10.8], "HSE06-D3(BJ)": [9.3, 9.9, 10.4, 10.7], "ωB97M-V": [7.4, 8.4, 9.0, 9.5], "spread": [2.7, 2.2, 1.9, 1.6]}, "desorption_of_its_by_product": {"log10_prefactor_per_second_at_250_C": 17.2, "arrhenius_activation_energy_eV_at_250_C": {"r²SCAN+rVV10": 0.72, "rev-vdW-DF2": 0.6, "optB88-vdW": 0.71, "HSE06-D3(BJ)": 0.59, "ωB97M-V": 0.7}, "log10_rate_constant_per_second": {"r²SCAN+rVV10": [8.7, 10.3, 11.4, 12.2], "rev-vdW-DF2": [10.1, 11.5, 12.4, 13.0], "optB88-vdW": [8.8, 10.4, 11.5, 12.3], "HSE06-D3(BJ)": [10.2, 11.6, 12.5, 13.1], "ωB97M-V": [8.9, 10.5, 11.6, 12.3], "spread": [1.5, 1.3, 1.1, 0.9]}}, "log10_chance_that_a_colliding_molecule_reacts_before_it_leaves": {"r²SCAN+rVV10": [-19.4, -15.9, -13.9, -12.6], "rev-vdW-DF2": [-18.3, -15.6, -13.8, -12.6], "optB88-vdW": [-15.0, -12.6, -11.3, -10.4], "HSE06-D3(BJ)": [-17.2, -14.9, -13.2, -12.1], "ωB97M-V": [-18.8, -16.2, -14.4, -13.0], "spread": [4.4, 3.6, 3.1, 2.6]}, "log10_rate_per_site_per_second_if_it_were_the_only_reaction": {"r²SCAN+rVV10": [-15.2, -11.7, -9.7, -8.4], "rev-vdW-DF2": [-14.0, -11.4, -9.6, -8.4], "optB88-vdW": [-10.8, -8.4, -7.1, -6.2], "HSE06-D3(BJ)": [-12.9, -10.6, -9.1, -7.9], "ωB97M-V": [-14.6, -12.0, -10.2, -8.9], "spread": [4.4, 3.6, 3.1, 2.7]}}, {"equation": "CoCp(CO)₂ → Co(C₅H₅)(CO)* + CO", "vibrations": "calculated and estimated", "over_its_transition_state_from_the_bound_molecule": {"log10_prefactor_per_second_at_250_C": 12.9, "log10_rate_constant_per_second": {"r²SCAN+rVV10": [-9.7, -5.3, -2.4, -0.3], "rev-vdW-DF2": [-9.1, -4.9, -2.0, 0.0], "optB88-vdW": [-9.7, -5.3, -2.4, -0.3], "HSE06-D3(BJ)": [-8.9, -4.8, -1.9, 0.1], "ωB97M-V": [-8.3, -4.3, -1.5, 0.5], "spread": [1.4, 1.0, 0.9, 0.8]}}, "log10_rate_per_site_per_second_if_it_were_the_only_reaction": {"r²SCAN+rVV10": [-17.8, -14.1, -11.6, -9.9], "rev-vdW-DF2": [-18.7, -14.8, -12.2, -10.4], "optB88-vdW": [-15.9, -12.5, -10.3, -8.7], "HSE06-D3(BJ)": [-14.2, -11.5, -9.7, -8.4], "ωB97M-V": [-13.3, -10.9, -9.2, -8.0], "spread": [5.4, 3.9, 3.0, 2.4]}}]}, "run_times": ["placing of the adsorbate's starts, by geometry alone: 6 s on 4 vCPUs (Intel Xeon).", "relaxations with a learned potential, and not DFT, 2 runs (124 atoms): 3 to 44 s each on one shared H100.", "anneals by molecular dynamics, and relaxations with a learned potential, and not DFT, 3 runs (113 to 124 atoms): 40 to 86 s each on one shared H100.", "search for poses with the learned potential PET-MAD-S 1.6.0 and D3 (124 atoms): 1,721 s on 16 vCPUs (AMD EPYC).", "r²SCAN+rVV10 relaxation in our DFT code, with the learned potential PET-MAD choosing the steps, 13 runs (109 to 124 atoms): 42 to 164 s each on 16 vCPUs (AMD EPYC, Intel Xeon).", "r²SCAN+rVV10 single point in our DFT code, with a search for lower electronic states, 21 runs (109 to 124 atoms): 48 to 916 s each on 16 vCPUs (AMD EPYC, Intel Xeon).", "r²SCAN+rVV10 relaxation of a molecule in our DFT code, with the learned potential PET-MAD choosing the steps, 3 runs (2 to 15 atoms): 25 to 67 s each on 8 vCPUs (AMD EPYC, Intel Xeon).", "r²SCAN+rVV10 single point of a molecule in our DFT code, with a search for lower electronic states, 6 runs (2 to 15 atoms): 21 to 107 s each on 8 vCPUs (AMD EPYC, Intel Xeon).", "search for the step's paths with the learned potential PET-MAD and D3(BJ), 2 runs (124 atoms): 3,126 to 5,007 s each on 32 vCPUs (AMD EPYC).", "first guesses at the step's saddles with the learned potential PET-MAD and D3(BJ), 2 runs (124 atoms): 426 to 431 s each on 16 vCPUs (AMD EPYC).", "searches for saddles and their ends with a learned potential, and not DFT, 6 runs (124 atoms): 11 to 299 s each on one shared H100.", "turning groups about their bonds, with no energies, 2 runs: 4 s each on 4 vCPUs (AMD EPYC).", "checks of the proposed structures with the learned potential PET-MAD and D3(BJ), 2 runs (124 atoms): 345 to 2,465 s each on 8 vCPUs (AMD EPYC, Intel Xeon).", "r²SCAN+rVV10 search for saddles and their ends in our DFT code, with the learned potential PET-MAD choosing the steps, 3 runs (124 atoms): 1,328 to 4,427 s each on 32 vCPUs (AMD EPYC, Intel Xeon).", "rev-vdW-DF2 single point of a molecule in our DFT code, with a search for lower electronic states, 3 runs (2 to 15 atoms): 17 to 61 s each on 8 vCPUs (AMD EPYC, Intel Xeon).", "optB88-vdW single point of a molecule in our DFT code, with a search for lower electronic states, 3 runs (2 to 15 atoms): 17 to 63 s each on 8 vCPUs (AMD EPYC, Intel Xeon).", "HSE06-D3(BJ) single point of a molecule in our DFT code, with a search for lower electronic states (15 atoms): 11 s on one H100.", "ωB97M-V single point of a molecule in our DFT code, with a search for lower electronic states (15 atoms): 23 s on one H100.", "HSE06-D3(BJ) single point of a molecule in our DFT code, with a search for lower electronic states, 2 runs (2 to 11 atoms): 17 to 79 s each on 8 vCPUs (AMD EPYC, Intel Xeon).", "ωB97M-V single point of a molecule in our DFT code, with a search for lower electronic states, 2 runs (2 to 11 atoms): 29 to 167 s each on 8 vCPUs (AMD EPYC, Intel Xeon).", "rev-vdW-DF2 single point in our DFT code, with a search for lower electronic states, 2 runs (109 to 124 atoms): 34 to 124 s each on 16 vCPUs (AMD EPYC, Intel Xeon).", "optB88-vdW single point in our DFT code, with a search for lower electronic states, 2 runs (109 to 124 atoms): 43 to 149 s each on 16 vCPUs (AMD EPYC, Intel Xeon).", "HSE06-D3(BJ) single point in our DFT code, with a search for lower electronic states (109 atoms): 16 s on one H200.", "ωB97M-V single point in our DFT code, with a search for lower electronic states (109 atoms): 32 s on one H200.", "rev-vdW-DF2 single points on 5 structures in our DFT code, with a search for lower electronic states (124 atoms): 246 s on 16 vCPUs (AMD EPYC).", "optB88-vdW single points on 5 structures in our DFT code, with a search for lower electronic states (124 atoms): 920 s on 16 vCPUs (Intel Xeon).", "HSE06-D3(BJ) single points on 5 structures in our DFT code, with a search for lower electronic states (124 atoms): 1,935 s on 16 vCPUs (AMD EPYC).", "a run of our DFT code that needed more memory, 3 runs (113 to 124 atoms): 877 to 2,061 s each on 16 vCPUs (AMD EPYC, Intel Xeon).", "ωB97M-V single points on 5 structures in our DFT code, with a search for lower electronic states (124 atoms): 15,731 s on 32 vCPUs (Intel Xeon).", "r²SCAN+rVV10 single points on 5 structures in our DFT code, with a search for lower electronic states (124 atoms): 4,746 s on 16 vCPUs (Intel Xeon).", "rev-vdW-DF2 single points on 4 structures in our DFT code, with a search for lower electronic states (124 atoms): 397 s on 16 vCPUs (Intel Xeon).", "optB88-vdW single points on 4 structures in our DFT code, with a search for lower electronic states (124 atoms): 263 s on 16 vCPUs (AMD EPYC).", "HSE06-D3(BJ) single points on 4 structures in our DFT code, with a search for lower electronic states (124 atoms): 2,975 s on 16 vCPUs (AMD EPYC).", "ωB97M-V single points on 4 structures in our DFT code, with a search for lower electronic states (124 atoms): 10,998 s on 32 vCPUs (Intel Xeon).", "r²SCAN+rVV10 single points on 4 structures in our DFT code, with a search for lower electronic states (124 atoms): 2,126 s on 16 vCPUs (AMD EPYC).", "r²SCAN+rVV10 force constants by finite differences in our DFT code, 13 runs (109 to 124 atoms): 140 to 1,302 s each on 16 vCPUs (AMD EPYC, Intel Xeon).", "r²SCAN+rVV10 force constants by finite differences in our DFT code, 2 runs (11 to 15 atoms): 485 to 892 s each on 8 vCPUs (AMD EPYC, Intel Xeon).", "HSE06-D3(BJ) single point in our DFT code, with a search for lower electronic states (124 atoms): 418 s on 16 vCPUs (AMD EPYC).", "ωB97M-V single point in our DFT code, with a search for lower electronic states (124 atoms): 1,412 s on 32 vCPUs (Intel Xeon)."]}